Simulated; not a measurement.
{"formula": "C9H20Cl2N2O5Pt", "space_group": "P-1", "property": "effective masses", "method": {"name": "r²SCAN+rVV10 without spin–orbit coupling or phonons, as the bare bands' conductivity masses, averaged over each edge's carriers at 300 K", "program": "The DFT code and BoltzTraP2 26.3.1"}, "notes": ["A carrier's mass is the harmonic mean over directions.", "The distance to the next band is the least at one k-point, among the states within 0.1 eV of the edge.", "A density-of-states mass gives the effective density of states at 300 K, and can lie under the conductivity mass where a band isn't parabolic.", "Values are capped at 50 mₑ. A heavier mass is only rough, and the interpolation's noise can make it far too light.", "Coordinates of k are in the reciprocal axes of the conventional cell.", "The remaining notes are on the crystal's structure and ground state.", "In a crystal of molecules, the gap in r²SCAN+rVV10 was typically 35 to 45% narrower than by G₀W₀ in our tests."], "caution": "Some of these results are doubtful; see the notes after them.", "structure": {"cell": {"a": 8.04, "b": 8.316, "c": 10.897, "alpha": 89.02, "beta": 79.42, "gamma": 83.83}, "sites": [["N", "2i", 0.0235, 0.3763, 0.3375], ["N", "2i", 0.2841, 0.1301, 0.3538], ["H", "2i", -0.0115, 0.6047, 0.755], ["H", "2i", 0.0499, 0.535, 0.6036], ["H", "2i", 0.0436, 0.7886, 0.5203], ["H", "2i", 0.0991, 0.9678, 0.3474], ["H", "2i", 0.0885, 0.8552, 0.9583], ["H", "2i", 0.1086, 0.357, 0.8572], ["H", "2i", 0.1361, 0.0976, 0.2177], ["H", "2i", 0.1393, 0.808, 0.6528], ["H", "2i", 0.1803, 0.1305, 0.5482], ["H", "2i", 0.2272, 0.8427, 0.0702], ["H", "2i", 0.3029, 0.9473, 0.4867], ["H", "2i", 0.3096, 0.7979, 0.9088], ["H", "2i", 0.2917, 0.305, 0.745], ["H", "2i", 0.3123, 0.4575, 0.5395], ["H", "2i", 0.3725, 0.4691, 0.9011], ["H", "2i", 0.403, 0.1239, 0.5101], ["H", "2i", 0.417, 0.9116, 0.28], ["H", "2i", 0.4261, 0.0779, 0.1735], ["H", "2i", 0.4621, 0.2736, 0.9257], ["H", "2i", 0.453, 0.9306, 0.7048], ["Pt", "2i", 0.2767, 0.3829, 0.332], ["C", "2i", 0.0221, 0.7862, 0.622], ["C", "2i", 0.1207, 0.0915, 0.3192], ["C", "2i", 0.2019, 0.1124, 0.8557], ["C", "2i", 0.215, 0.8727, 0.9745], ["C", "2i", 0.2342, 0.287, 0.8426], ["C", "2i", 0.2473, 0.3603, 0.0637], ["C", "2i", 0.292, 0.0795, 0.4839], ["C", "2i", 0.3406, 0.3476, 0.93], ["C", "2i", 0.4291, 0.0411, 0.2694], ["O", "2i", 0.0906, 0.3786, 0.0888], ["O", "2i", 0.1418, 0.0411, 0.7808], ["O", "2i", 0.2158, 0.4126, 0.516], ["O", "2i", 0.2452, 0.041, 0.9585], ["O", "2i", 0.35, 0.3507, 0.1434], ["Cl", "2i", 0.2438, 0.6608, 0.3031], ["Cl", "2i", 0.4328, 0.6206, 0.6602]], "relaxed_in": "r²SCAN+rVV10", "starting_structure": "a measured one from the Crystallography Open Database"}, "values": {"electron_mass_mₑ": 2.2, "electron_masses_by_direction_mₑ": {"at 2° from b": 0.99, "at 8° from a": 2.6, "normal to the ab plane": "over 50"}, "electron_density_of_states_mass_mₑ": 3.1, "effective_density_of_conduction_states_at_300_K_per_cm3": 1.3e+20, "conduction_bottom_at": "zone-boundary point k = (0, 0.5, −0.5)", "distance_to_the_next_conduction_band_eV": 0.04, "hole_mass_mₑ": "over 50", "hole_masses_by_direction_mₑ": {"at 7° from the normal to the bc plane": 40, "at 14° from c": "over 50", "at 13° from the normal to the ac plane": "over 50"}, "hole_density_of_states_mass_mₑ": 15, "effective_density_of_valence_states_at_300_K_per_cm3": 1.5e+21, "valence_top_at": "zone-boundary point k = (0.5, 0, 0.5)", "distance_to_the_next_valence_band_eV": 0.05}, "ground_state": {"method": "r²SCAN+rVV10", "program": "dft", "energy_above_hull_meV_per_atom": 196, "magnetic_order": "none"}, "notes_on_the_results": {"notes": ["Electrons, whose edge lies at the zone-boundary point k = (0, 0.5, −0.5): 0.99 mₑ at 2° from b, 2.65 at 8° from a and 450 normal to the ab plane, with a harmonic mean of 2.16. Their density-of-states mass, with all bands and valleys, is 3.06 mₑ. At the edge's own wavevector, the next band lies 0.10 eV higher. Among the states within 0.1 eV of the edge, that vertical distance falls to about 0.04 eV.", "Holes, whose edge lies at the zone-boundary point k = (0.5, 0, 0.5): 39.6 mₑ at 7° from the normal to the bc plane, 80 at 14° from c and 150 at 13° from the normal to the ac plane, with a harmonic mean of 67. Their density-of-states mass, with all bands and valleys, is 15.4 mₑ. At the edge's own wavevector, the next band lies 0.09 eV lower. Among the states within 0.1 eV of the edge, that vertical distance falls to about 0.05 eV."], "on_the_method": {"known_error": "We have no test on crystals of molecules or on bands as narrow as its holes', whose masses depend strongly on the functional, and whose real carriers often hop as small polarons."}}, "run_times": {"this_property": ["r²SCAN+rVV10 single point with band energies, 6 runs (78 atoms, 18 k-points): from 16 s (bands at 38 k-points) to 2.3 min (bands at 320 k-points) on 16 vCPUs, summing to 7.4 min.", "BoltzTraP2, band interpolation and Boltzmann transport (78 atoms, 8 bands, 554 irreducible k-points): 4 s on 4 vCPUs (Intel Xeon).", "Together these used 2.0 vCPU-hours."]}}